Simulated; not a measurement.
{"formula": "Y4Rh2IrCu", "space_group": "P4/mmm", "property": "plasma frequency and Fermi velocity", "method": {"name": "r²SCAN", "program": "The DFT code and BoltzTraP2 26.3.1", "known_error": "In our tests on 28 metals, its plasma frequencies missed the measured ones by 13% in the median and were mostly too high, most of all in the magnets Fe and FeSn, at 1.7 and 2.6 times the measured."}, "notes": ["BoltzTraP2 interpolated the bands from 825 irreducible k-points. The sums over the Fermi surface are at 300 K, without spin–orbit coupling. The plasma frequency is Drude's, unscreened. All electrons are taken to have one mean free path λ, which isn't calculated. Correlations that make electrons heavier are left out."], "structure": {"cell": {"a": 4.87, "c": 6.798}, "sites": [["Y", "4i", 0, 0.5, 0.2535], ["Rh", "1a", 0, 0, 0], ["Rh", "1d", 0.5, 0.5, 0.5], ["Ir", "1b", 0, 0, 0.5], ["Cu", "1c", 0.5, 0.5, 0]], "relaxed_in": "r²SCAN", "starting_structure": "a calculated one from the Open Quantum Materials Database"}, "values": {"plasma_frequency_eV": 4.7, "rms_fermi_velocity_1e5_m_per_s": 5.88, "resistivity_times_mean_free_path_1e-16_ohm_m2": 14.2, "lowest_plasma_frequency_eV": 3.91, "highest_plasma_frequency_eV": 5.05, "resistivity_times_mean_free_path_along_best_axis_1e-16_ohm_m2": 12.6, "resistivity_times_mean_free_path_along_worst_axis_1e-16_ohm_m2": 19.1}, "ground_state": {"method": "r²SCAN", "program": "dft", "energy_above_hull_meV_per_atom": 41, "magnetic_order": "none"}, "notes_on_the_results": {"notes": ["The plasma frequency is 5.05 eV in the ab plane and 3.91 along c, with a root mean square of 4.70. On their own k-mesh, these sums have 0.49 states per eV and atom at the Fermi level.", "The resistivity times λ is 12.6 × 10⁻¹⁶ Ω m² in the ab plane and 19.1 along c, with a harmonic mean of 14.2."]}, "run_times": {"this_property": ["r²SCAN single point with band energies, 2 runs (8 atoms, 256 k-points): 15 s (bands at 60 k-points) and 17 s (bands at 135 k-points) on 4 vCPUs (AMD EPYC).", "r²SCAN single point with band energies, 6 runs (8 atoms, 256 k-points): from 10 s (bands at 413 k-points) to 12 s (bands at 412 k-points) on 16 vCPUs (AMD EPYC), summing to 66 s.", "BoltzTraP2, band interpolation and Boltzmann transport, 4 runs (8 atoms, 6 bands): from 6 s (60 irreducible k-points) to 11 s (825 irreducible k-points) on 4 vCPUs (AMD EPYC), summing to 31 s.", "Together these used 22 vCPU-minutes."]}}